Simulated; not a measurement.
{"formula": "Ba2SrCo2O6", "space_group": "R-3m", "property": "magnetic ground state among collinear orders", "method": {"name": "r²SCAN+U (U = 2.3 eV on Co)", "program": "dft", "known_error": "On oxides and halides with a U in our tests, it told rightly whether a magnet has a net moment or is an antiferromagnet in 158 of 184, missed measured ordered moments by 0.3 μB on average, and gave an order to 10 of 11 that really have none. Its competing phases and elements may have used any of our builds. Put on one zero, their energies agreed within 0.13 meV per atom in nine of ten, but about one magnetic run in fifty ended in another state."}, "notes": ["The moments are spins alone, and a site's is that within a sphere whose radius is about 0.4 of its atom's shortest bond.", "In our tests on oxides, the gap in r²SCAN with a U missed measured ones by 0.5 eV on average, and was about as often too wide as too narrow."], "caution": "Some of these results are doubtful; see the notes after them.", "structure": {"cell": {"a": 6.043, "c": 18.739}, "sites": [["Ba", "6c", 0, 0, 0.205], ["Sr", "3a", 0, 0, 0], ["Co", "6c", 0, 0, 0.4224], ["O", "18h", 0.1652, 0.8348, 0.0937]], "relaxed_in": "r²SCAN+U (U = 2.3 eV on Co)", "starting_structure": "a calculated one from the Alexandria database"}, "values": {"magnetic_order": "antiferromagnetic", "kind_of_order_is_decided_in_this_method": true, "net_moment_μB_per_formula_unit": 0.0, "site_moments_μB": {"Co": [2.7, -2.7], "O": [0.29, -0.29]}, "list_of_orders": [{"order": "the ground state's order (spins opposed in all of the Co–Co pairs at 2.91 Å and 1/3 at 4.83 Å)", "energy_meV_per_magnetic_atom": -19.4}, {"order": "spins opposed in all of the Co–Co pairs at 2.91 Å and 2/3 at 4.83 Å", "energy_meV_per_magnetic_atom": -18.4}, {"order": "spins opposed in none of the Co–Co pairs at 2.91 Å and 1/3 at 4.83 Å", "energy_meV_per_magnetic_atom": -12.1}, {"order": "spins opposed in all of the Co–Co pairs at 2.91 Å and all at 4.83 Å", "energy_meV_per_magnetic_atom": -11.5}, {"order": "parallel spins", "energy_meV_per_magnetic_atom": 0}]}, "ground_state": {"method": "r²SCAN+U", "program": "dft", "energy_above_hull_meV_per_atom": 80}, "notes_on_the_results": {"notes": ["By their coarse meshes of k-points, the list's energies can be several meV off.", "Spins are opposed in all of the Co–Co pairs at 2.91 Å. The spins form alternating (102) layers, 1.5 Å apart.", "This is the lowest state found from nine collinear starts. The list's distances and energies, per Co, are from rougher runs with fewer k-points, on the structure relaxed from parallel spins. With the full k-points, and relaxed only where that promised a gain, this state lies 19.4 meV per Co below parallel spins. Relaxing this order promised next to no gain, so its structure is the one to which the parallel start relaxed. The list leaves out further states, from −11.0 up.", "The electrons with a U may settle in several states, and this is the lowest that a search found in this cell."]}}